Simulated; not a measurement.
{"property": "capture of carriers at a defect's level", "host": "wurtzite BeO", "formula": "BeO", "space_group": "P6_3mc", "defect": "B on a site of Be", "symbol": "B_Be", "level": "(0/-1)", "series": ["Capture at the levels of B_Be in wurtzite BeO", "Capture at the (0/-1) level of B_Be in wurtzite BeO, alone and with a neighbouring defect", "Capture at the (0/-1) level of defects on a site of Be in wurtzite BeO", "Capture at the (0/-1) level of B on a cation's site, in several hosts"], "method": "Every value is calculated by DFT, and not measured, in our plane-wave PAW DFT code. Each is under its method's name: the screened hybrid HSE06; DD-r²SCAN, which is r²SCAN with a share of 1/ε∞ = 0.338 of unscreened exact exchange; the middle-range hybrid HISS; or plain r²SCAN, whose gap is too narrow. The cell has 224 sites, on r²SCAN's lattice, with one mean-value k-point and smooth cutoffs centred on 510 eV (HSE06 and HISS) and 540 eV (DD-r²SCAN and r²SCAN). Each charge's start came from a search of many sites, shapes and spins in r²SCAN and HSE06, on an earlier build. HSE06 relaxed those starts. To find two states that a downhill path joins, one charge's structure is then given the other charge and relaxed. Each method relaxed both states at those spins, and followed each along the line through the minima, with closed shells kept unpolarised. Lower electronic states were searched for at both minima's structures, and not at the other points. The points take a looser SCF tolerance than the default, which moved a test's energy by under 0.2 meV. Where the carrier leaves its orbital on the defect, the difference of the two curves is extended as a straight line. Levels have Kumagai and Oba's correction (Phys. Rev. B 89, 195205), and count from that method's own band edges. The ions beyond the cell are added, as a second vibration that a point charge displaces, to the relaxation energies, Huang–Rhys factors, light, barriers and cross-sections. Cross-sections follow Alkauskas, Yan and Van de Walle (Phys. Rev. B 90, 075202), on each method's anharmonic curves. All take HSE06's electron–phonon coupling with the bands within 26 meV of the edge, uncorrected for the cell's charge, and a point charge's Sommerfeld factor at HSE06's harmonic mean mass. That analysis is by our own code. There is no spin–orbit coupling, dispersion term, vibrational entropy or narrowing of the gap by vibrations.", "lab_check": {"result": "This kind missed most of the marks that were set before it was compared with measurements. Only its levels passed. The figures are HSE06's, mostly for Si, Ge and GaN, and no gate oxide or silicon nitride was checked.", "levels": "Passed in HSE06 and DD-r²SCAN, and missed in the other two. 55 of 57 were found, and missed by 0.13 eV on average (10% of the gap), and by up to 0.67. DD-r²SCAN's missed by 0.13, HISS's by 0.18 and r²SCAN's by 0.28. Differences within a host missed by 0.14 eV, which is 90% of their mean size, though those over 0.2 eV had the right sign in 93% of pairs. The only three in oxides (Ga₂O₃ and ZnO) were all about 0.4 eV too shallow (34 to 71% of their depth). HSE06's gaps of GaN and AlN are 8% too narrow, and the other hybrids' 5 to 16% too wide. Oxides' gaps may be further off.", "relaxation_energies": "Missed. 20 were too large by 0.17 eV on average (53% of the measured mean), as an offset and not a factor, and the other hybrids' were larger still. In GaN about 0.07 eV of that comes from how the measured ones are defined. Changes within a host were good to 28%, and those over 0.1 eV had the right sign in 96% of pairs. Ten phonon energies were 37% too low, largely as they leave out the ions beyond the cell.", "light": "Missed. All 16 energies were too low, by 0.45 eV on average (17%; DD-r²SCAN's missed by 12% and HISS's by 11%) and by up to 1.3 in ZnO, though changes over 0.2 eV within a host all had the right sign. Ten widths in GaN were within 11% on average, but their order was unreliable.", "cross_sections": "Missed badly. 30 of 44 got a value. The 16 that release under three times their relaxation energy were off by a median factor of 10, and by up to 10⁵. The other 14 were off by a median factor of about 6,000, and by up to 10¹⁰ or more, nearly all too low, as were all 7 at attractive centres.", "barriers": "Missed. The cross-sections' own had a value for only 11, which missed by 0.02 eV on average, or as much as their size. Of the 16 classical barriers on the curves, 8 were under 0.1 eV, and the rest were 0.12 to 2.3 eV. So a high barrier or a small cross-section here doesn't show that the real capture is slow."}, "known_error": "A random sample, of 69 levels of 25 defects, was repeated in HSE06 in a cell about twice as large, at one k-point. In gaps over 2 eV the levels moved by 0.3% of the gap on average, the relaxation energies by 1.5% of their mean and the barriers by 5% of theirs. In narrower gaps those were 1.3%, 7% and 27%, the last mostly in a few cases. Cross-sections typically moved under twofold, but at worst by over 10⁵ (in Ge). By the later, fuller set of those repeats, about one in nine distances between the minima, and one in seven Huang–Rhys factors, moved by 10% or more. Searching 26 crossings in all coordinates changed their barriers by about 20% of their mean, and lowered 5 by over 0.1 eV. In a small cell, VASP's HSE06 repeated 172 sums of the two relaxation energies to 0.3% of their mean in the wider gaps, and to 0.5% in the narrower. In one more it ended in another electronic state, and was 55% higher. A barrier that rests on an extended curve is rough. Searching 61 defects again, with three times the random moves, found a lower state at 7 of their 183 stable charges (4%).", "definitions": "Q is the mass-weighted distance along the straight line from the higher charge's minimum (x = 0) to the lower's (x = 1). A charge's relaxation energy is its energy at the other's structure above its own minimum. Its phonon energy is from the cell's curvature along Q about that minimum, and its Huang–Rhys factor counts the phonons in its relaxation. A barrier on the curves is the least classical energy at which the two states meet, with the carrier at its band's edge. Tunnelling or a crossing off the line can make a real activation energy far lower, and a repulsive centre's field adds to it. Marcus's is (released − λ)²/4λ, for the mean relaxation energy λ, where the two are within twofold. A capture is inverted if it releases more than the final charge's relaxation energy. Light's energies are vertical ones, between the level and that band's edge. They're given where they lie in the gap and both charges keep the carrier on the defect, and don't show that it glows. A width is at half height, for a Gaussian. It takes one vibration along the line for all those in the cell, and so is narrower than they would give wherever soft and stiff ones both take part. A cross-section is for direct capture by many phonons alone, into one final structure, and is the coefficient over √(3kT/m), with the density-of-states mass. It leaves out capture through excited or hydrogen-like states, other vibrations, Auger capture and light, so a real one can be far larger. The carrier is taken to be in its band, though many oxides trap holes by themselves. A host's atom between the sites, with an empty site beside it, has sometimes just swung aside by about 1 Å, with its bonds whole. A small v is a vacancy.", "notes_with_values_in_HSE06_unless_they_name_another_method": ["Some of these results are doubtful; see the notes after them."], "band_gap_eV": {"HSE06": 9.56, "DD-r²SCAN": 11.71, "HISS": 10.84, "r²SCAN": 8.56}, "level_above_valence_band_eV": {"HSE06": 6.71, "DD-r²SCAN": 8.11, "HISS": 7.5, "r²SCAN": 6.05}, "distance_between_the_minima_u½Å": {"HSE06": 1.56, "DD-r²SCAN": 1.58, "HISS": 1.58, "r²SCAN": 1.56}, "longest_move_of_an_atom_Å": {"HSE06": 0.26, "DD-r²SCAN": 0.27, "HISS": 0.27, "r²SCAN": 0.26}, "part_of_each_relaxation_energy_from_ions_beyond_the_cell_eV": 0.35, "states": [{"charge": 0, "net_spin_μB": 1, "structure_in_HSE06": "One B lies 0.68 Å from a 4-fold site of Be, with 3 O at 1.48 Å and 2 Be at 2.15 Å.", "relaxation_energy_eV": {"HSE06": 2.52, "DD-r²SCAN": 2.69, "HISS": 2.7, "r²SCAN": 2.5}, "phonon_energy_meV": {"HSE06": 85, "DD-r²SCAN": 87, "HISS": 87, "r²SCAN": 83}, "Huang_Rhys_factor": {"HSE06": 28.0, "DD-r²SCAN": 29.0, "HISS": 30.0, "r²SCAN": 28.0}}, {"charge": -1, "net_spin_μB": 0, "structure_in_HSE06": "One B lies 0.78 Å from a 4-fold site of Be, with 3 O at 1.53 to 1.55 Å and 2 Be at 1.84 Å. Of the host's other atoms, these have drawn together: Be–Be from 2.69 to 2.09 Å.", "relaxation_energy_eV": {"HSE06": 2.48, "DD-r²SCAN": 2.63, "HISS": 2.65, "r²SCAN": 2.45}, "phonon_energy_meV": {"HSE06": 99, "DD-r²SCAN": 100, "HISS": 101, "r²SCAN": 98}, "Huang_Rhys_factor": {"HSE06": 24.0, "DD-r²SCAN": 25.0, "HISS": 25.0, "r²SCAN": 24.0}}], "electron_capture": {"reaction": "B_Be(0) + e⁻ → B_Be(-1)", "centre": "neutral", "energy_released_eV": {"HSE06": 2.85, "DD-r²SCAN": 3.6, "HISS": 3.35, "r²SCAN": 2.5}, "barrier_on_the_curves_eV": {"HSE06": 0.02, "HISS": 0.06, "r²SCAN": 0.0}, "Marcus's_barrier_eV": {"HSE06": 0.01, "DD-r²SCAN": 0.08, "HISS": 0.04, "r²SCAN": 0.0}, "emitted_light_eV": {"HSE06": 0.37, "DD-r²SCAN": 0.97, "HISS": 0.69, "r²SCAN": 0.05}, "absorbed_light_that_frees_the_carrier_eV": {"HSE06": 5.37, "DD-r²SCAN": 6.29, "HISS": 6.04, "r²SCAN": 5.01}, "direct_multiphonon_cross_section_at_300_K_cm²": {"HSE06": 7.2e-15, "DD-r²SCAN": 1.3e-15, "HISS": 3.5e-15, "r²SCAN": 9.7e-15}, "its_range_among_the_hybrids_in_decades": 0.7, "in_HSE06": {"coupling_eV_per_u½Å": 0.067, "coupling_taken_at": "B_Be(-1)", "Sommerfeld_factor_at_300_K": 1.0, "coefficient_at_300_K_cm³_per_s": 1.1e-07, "cross_section_cm²": {"150 K": 1e-14, "450 K": 5.9e-15}, "its_activation_energy_near_300_K_eV": -0.01}}, "hole_capture": {"reaction": "B_Be(-1) + h⁺ → B_Be(0)", "centre": "attractive", "energy_released_eV": {"HSE06": 6.71, "DD-r²SCAN": 8.11, "HISS": 7.5, "r²SCAN": 6.05}, "barrier_rests_on_an_extended_curve_in": "HSE06", "barrier_on_the_curves_eV": {"HSE06": "over 2.5", "DD-r²SCAN": "over 2.5", "HISS": "over 2.5"}, "Marcus's_barrier_eV": {"HSE06": 1.78, "DD-r²SCAN": "over 2.5", "HISS": 2.18, "r²SCAN": 1.29}, "emitted_light_eV": {"HSE06": 4.2, "DD-r²SCAN": 5.42, "HISS": 4.8, "r²SCAN": 3.55}, "its_width_at_0_K_eV": {"HSE06": 1.12, "DD-r²SCAN": 1.18, "HISS": 1.17, "r²SCAN": 1.12}, "absorbed_light_that_frees_the_carrier_eV": {"HSE06": 9.2, "DD-r²SCAN": 10.74, "HISS": 10.15, "r²SCAN": 8.51}, "doubts_on_the_cross_section": "An attractive centre often captures much faster through its hydrogen-like states.", "direct_multiphonon_cross_section_at_300_K_cm²": {"HSE06": "under 1e-24", "DD-r²SCAN": "under 1e-24", "HISS": "under 1e-24", "r²SCAN": 3.3e-22}, "in_HSE06": {"coupling_eV_per_u½Å": 0.043, "coupling_taken_at": "B_Be(0)", "Sommerfeld_factor_at_300_K": 22.0}}, "agreement_between_methods": {"the_level_lies": {"in the gap's upper half": "HSE06, DD-r²SCAN, HISS and r²SCAN"}, "the_lower_barrier_on_the_curves_is": {"the electron's": "HSE06, DD-r²SCAN, HISS and r²SCAN"}, "the_electron's_capture_is": {"inverted": "HSE06, DD-r²SCAN, HISS and r²SCAN"}, "the_hole's_capture_is": {"inverted": "HSE06, DD-r²SCAN, HISS and r²SCAN"}, "range_of_λ_among_the_hybrids_as_percent_of_its_mean": 7}, "atoms_in_HSE06": {"orbital_that_takes_the_carrier": "By Löwdin's projections at x = 0.5 and one k-point, which can make like atoms differ, it has 58% on B1 (mostly p), 6% on O2 (mostly p) and 6% on O1 (mostly p), and 0% on the half of the atoms that is furthest from the defect.", "bonds_and_near_distances_that_change_most_Å_from_0_to_-1": ["Be2–Be1 2.556 → 2.088", "Be1–B1 2.149 → 1.843", "Be2–B1 2.150 → 1.844", "O5–Be1 1.671 → 1.955", "Be2–O6 1.671 → 1.954", "O2–Be1 1.730 → 1.799"], "columns": "atom | place at x = 0, in Å from the defect's middle | move to x = 1, in Å | moments at x = 0 and 1, in μB | Bader charges likewise", "nearest_atoms": ["B1 | 0.00 0.00 0.00 | 0.10 0.06 -0.01 | 0.39 0.00 | 1.71 0.85", "O1 | -0.57 1.16 -0.73 | -0.10 -0.03 -0.04 | 0.09 0.00 | -1.74 -1.71", "O2 | 0.72 -1.07 -0.73 | -0.07 -0.07 -0.04 | 0.09 0.00 | -1.74 -1.71", "O3 | -0.51 -0.29 1.36 | -0.01 0.00 0.01 | 0.06 0.00 | -1.73 -1.72", "Be1 | 2.13 -0.25 -0.16 | -0.20 0.16 0.08 | 0.06 0.00 | 1.75 1.72", "Be2 | 0.85 1.97 -0.16 | 0.04 -0.25 0.08 | 0.06 0.00 | 1.75 1.72", "O4 | 2.20 1.27 -0.77 | 0.10 0.06 -0.04 | 0.05 0.00 | -1.77 -1.77", "O5 | 3.46 -1.08 -0.73 | 0.02 -0.01 0.00 | 0.00 0.00 | -1.75 -1.74", "O6 | 0.79 3.54 -0.73 | 0.00 0.02 0.00 | 0.00 0.00 | -1.75 -1.74"]}, "curves_in_HSE06": {"columns": "x | Q in u½Å | the cell's energy in eV above its own minimum, of B_Be(0) | of B_Be(-1). Brackets mark a point that the curve leaves out, as one charge's electrons are changing their state there or before it, and a dash one that wasn't obtained.", "points": ["-1.06 | -1.65 | 2.644 | –", "-0.80 | -1.25 | 1.425 | (5.382)", "-0.54 | -0.83 | 0.610 | 4.246", "-0.26 | -0.40 | 0.141 | 3.129", "0.00 | 0.00 | 0.000 | 2.131", "0.25 | 0.39 | 0.129 | 1.289", "0.50 | 0.78 | 0.522 | 0.616", "0.75 | 1.17 | 1.194 | 0.165", "1.00 | 1.56 | 2.169 | 0.000", "1.23 | 1.92 | 3.386 | 0.167", "1.44 | 2.24 | 4.717 | 0.622", "1.64 | 2.56 | 6.313 | 1.424", "1.85 | 2.88 | (8.125) | 2.629"]}, "host_crystal": {"primitive_cell_Å": ["2.6907 0.0000 0.0000", "-1.3454 2.3303 0.0000", "0.0000 0.0000 4.3706"], "supercell_matrix": [[-3, -5, 1], [-5, -3, -1], [4, 1, -2]], "nearest_image_Å": 12.5, "means_over_directions_in_r²SCAN": {"optical_permittivity": 2.96, "static_permittivity": 6.98, "mean_longitudinal_optical_phonon_meV": 137}, "masses_of_one_band_and_valley_in_HSE06": {"electron": {"density_of_states": 0.57, "harmonic_mean": 0.57}, "hole": {"density_of_states": 1.5, "harmonic_mean": 0.88}}}, "notes_on_the_results": {"notes_with_values_in_HSE06_unless_they_name_another_method": ["B_Be(0) is never the lowest charge (a negative U), by at least 0.69 eV: +1 and -1 are equal at 7.40 eV from the valence band's edge."]}, "run_times": ["HSE06 relaxation and search for lower electronic states in our DFT code, 3 runs (224 atoms): 18 to 37 s each on one H100.", "HSE06 in our DFT code: both charges' relaxations, the points of both curves, and the searches for lower electronic states (224 atoms): 133 s on one H100.", "HSE06 relaxation of the perfect supercell, and band edges in the primitive cell, in our DFT code (224 atoms): 22 s on one H100.", "HSE06 electron–phonon couplings with the band edges in our DFT code (224 atoms): 92 s on one H100.", "DD-r²SCAN in our DFT code: both charges' relaxations, the points of both curves, and the searches for lower electronic states (224 atoms): 228 s on one H100.", "DD-r²SCAN relaxation of the perfect supercell, and band edges in the primitive cell, in our DFT code (224 atoms): 14 s on one H100.", "HISS in our DFT code: both charges' relaxations, the points of both curves, and the searches for lower electronic states (224 atoms): 168 s on one H100.", "HISS relaxation of the perfect supercell, and band edges in the primitive cell, in our DFT code (224 atoms): 36 s on one H100.", "r²SCAN in our DFT code: both charges' relaxations, the points of both curves, and the searches for lower electronic states (224 atoms): 504 s on 32 vCPUs (Intel Xeon 6975P-C).", "r²SCAN relaxation of the perfect supercell, and band edges in the primitive cell, in our DFT code (224 atoms): 10 s on 32 vCPUs (AMD EPYC)."]}